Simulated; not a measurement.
{"formula": "Mn4Pd5Pt4", "space_group": "I4/m", "property": "electric field gradients and quadrupole couplings", "method": {"name": "r²SCAN", "program": "our DFT code", "known_error": "These runs use our DFT code's usual PAW data, as the ground state did."}, "notes": ["The gradients are for atoms at rest. Vzz is the tensor's principal value of largest size. A coupling is the size of eQVzz/h, for the isotope's tabulated quadrupole moment Q (Stone, IAEA, INDC(NDS)-0833, 2021). A site's number counts its element's sites in the structure's order.", "Spin–orbit coupling is left out, which can move the gradients at and beside Pt. In our tests it moved some heavy elements' by next to nothing, and Bi's in Bi₂Se₃ by over half.", "We haven't compared a gradient at Pt with measurement, so the known error doesn't cover it.", "The gradients are those of the magnetic state, whose order, uneven filling of the orbitals or slight distortion can give a site a gradient or an asymmetry that the structure's symmetry forbids. Where it makes a site's atoms differ, the largest is given. An NQR line leaves out the hyperfine field of that order, which would split it.", "The remaining notes are on the crystal's structure and ground state.", "r²SCAN can give a metal moments that are too large, or that the real one lacks, and can choose the wrong order."], "caution": "Some of these results are doubtful; see the notes after them.", "structure": {"cell": {"a": 9.899, "c": 3.944}, "sites": [["Mn", "8h", 0.1464, 0.2302, 0], ["Pd", "2a", 0, 0, 0], ["Pd", "8h", 0.3085, 0.4534, 0], ["Pt", "8h", 0.0836, 0.6178, 0]], "relaxed_in": "r²SCAN", "starting_structure": "a calculated one from the Alexandria database"}, "values": {"sites": {"Mn": {"Vzz_1e21_V_per_m2": -1.83, "asymmetry": 0.15, "isotope": "55Mn", "quadrupole_coupling_size_MHz": 14.6, "highest_NQR_line_MHz": 4.36}, "Pd1": {"Vzz_1e21_V_per_m2": -4.53, "asymmetry": 0.0, "isotope": "105Pd", "quadrupole_coupling_size_MHz": 72.3, "highest_NQR_line_MHz": 21.7}, "Pd2": {"Vzz_1e21_V_per_m2": -3.37, "asymmetry": 0.49, "isotope": "105Pd", "quadrupole_coupling_size_MHz": 53.9, "highest_NQR_line_MHz": 15.5}, "Pt": {"Vzz_1e21_V_per_m2": 4.53, "asymmetry": 0.61, "Vzz_axis": "at right angles to c"}}}, "ground_state": {"method": "r²SCAN", "program": "our DFT code", "energy_above_hull_meV_per_atom": 29, "magnetic_order": "antiferromagnetic"}, "notes_on_the_results": {"notes": ["By Löwdin's projections in our DFT code, Pt's d orbitals hold 9.12 electrons, and dxy + dx²−y² − (dxz + dyz)/2 − dz² is −0.01, with z along the axis of Vzz. These counts move charge from anions to cations, so they compare only between sites with like neighbours, and to about 0.03 electron. A positive imbalance makes Vzz more positive, but uneven p orbitals, which aren't counted, often outweigh it.", "The gradient at Pd1, Pd2 and Pt is what is left of large parts that cancel. In our repeats of gradients over 0.3 × 10²¹ V/m² that passed our other checks, our DFT code's and VASP's sizes differed by over a quarter at 3 of 36 sites of Pd.", "At Mn, Pd1 and Pd2, a coarser mesh of k-points may change the gradient by up to a quarter, or by 0.04 × 10²¹ V/m² where it is small."]}, "run_times": {"this_property": ["Our DFT code, r²SCAN single point with electric field gradients (26 atoms, 252 k-points, spin-polarised): 61 s on 16 vCPUs (Intel Xeon).", "Our DFT code, r²SCAN single point with electric field gradients on a coarser k-mesh as a check, 3 runs (26 atoms, 126 k-points, spin-polarised): 40 to 64 s each on 16 vCPUs (Intel Xeon), summing to 2.6 min.", "Our DFT code, r²SCAN search for the lowest filling of the orbitals with electric field gradients on a coarser k-mesh as a check (26 atoms, 126 k-points, spin-polarised): 82 s on 16 vCPUs (Intel Xeon).", "Our DFT code, r²SCAN single point (26 atoms, 224 k-points, spin-polarised): 2.8 min on 16 vCPUs (Intel Xeon).", "Together these used 2.1 vCPU-hours."]}}